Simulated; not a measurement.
{"formula": "PdGe4", "space_group": "P4/nbm", "property": "relaxed structure and formation energy", "method": {"name": "r²SCAN+rVV10", "program": "dft", "known_error": "On layered crystals in our tests, it missed measured formation enthalpies by 0.08 eV per atom and volumes by 1.9% on average. Its competing phases and elements may have used one too. Put on one zero, their energies agreed within 0.13 meV per atom in nine of ten, but about one magnetic run in fifty ended in another state."}, "notes": ["A learned potential took the relaxation's first steps, and DFT finished it. No distortion of lower symmetry was looked for, except any that an order of spins or orbitals brings, so the crystal may be unstable against one.", "The hull is built from a list of measured and predicted phases of these elements, in the same method. Most of those were relaxed by a learned potential and then loosely by DFT, which in a few left the potential's cell as it was.", "In our tests the cohesive energies of 22 transition metals missed by 0.4 eV per atom on average, and a compound carries its elements' errors in proportion.", "The states at the Fermi level are averaged over about 0.1 eV."], "values": {"formation_energy_eV_per_atom": 0.079, "energy_above_hull_meV_per_atom": 253, "cohesive_energy_eV_per_atom": 4.06, "band_gap_eV": 0.0, "states_at_fermi_level_per_eV_per_atom": 0.4, "unenhanced_sommerfeld_coefficient_mJ_per_K2_per_mol_of_atoms": 0.94, "density_g_per_cm3": 7.31, "volume_Å3_per_atom": 18.04, "magnetic_order": "none", "dimensions_of_bonding": 3, "is_polar": false, "nearest_neighbours_Å": {"Ge–Ge": 2.58, "Pd–Ge": 2.6}, "neighbours": {"Pd": "8 Ge at 2.60 Å", "Ge": "6 Ge (1 at 2.58, 4 at 2.96 and 1 at 3.06 Å) and 2 Pd at 2.60 Å"}, "lowest_mixture_of_other_formulas": [{"formula": "Ge", "share_of_atoms": 0.6}, {"formula": "PdGe", "space_group": "Pnma", "share_of_atoms": 0.4, "formation_energy_eV_per_atom": -0.434, "structure_is_from": "the Materials Project"}], "energy_above_that_mixture_meV_per_atom": 253}, "structure": {"origin_choice": 2, "cell": {"a": 5.743, "c": 5.47}, "sites": [["Pd", "2a", 0.25, 0.25, 0], ["Ge", "8m", 0.0619, 0.9381, 0.2824]], "relaxed_in": "r²SCAN+rVV10", "before_relaxation": {"source": "a guess, made by putting other elements into a structure that a learned potential had relaxed, and scaling its cell", "space_group": "P4/nbm", "origin_choice": 2, "cell": {"a": 5.899, "c": 5.333}, "sites": [["Pd", "2a", 0.25, 0.25, 0], ["Ge", "8m", 0.0742, 0.9258, 0.2508]]}}, "notes_on_the_results": {"notes": ["The crystal's strongest bonds, judged by their lengths, formed layers before its relaxation, and now form a three-dimensional network. A bond that joins them, Ge–Ge, has shortened from 2.93 to 2.58 Å.", "The formation energy is relative to fcc Pd (ferromagnetic in r²SCAN+rVV10, unlike the real metal; the moments lower it by about 10 meV per atom) and diamond Ge.", "Another structure of this formula, one built by analogy in space group Ccce, lies 31 meV per atom below the crystal. That structure has a formation energy of 0.049 eV per atom and 17.7 Å³ per atom, and is listed with 10 atoms in its primitive cell. On its own mesh of k-points, that structure's gap is zero in r²SCAN+rVV10.", "No lower state came from starting with parallel or opposed spins."]}, "run_times": {"relaxation_and_ground_state": ["The learned potential PET-MAD, first guess at the structure, which DFT may not use (10 atoms): 13 s on 4 vCPUs (AMD EPYC).", "r²SCAN+rVV10 single point, 8 runs (10 atoms): from 9 s (180 k-points, light settings) to 23 s (180 k-points, spin-polarised, light settings) on 4 vCPUs (AMD EPYC), summing to 1.9 min.", "r²SCAN+rVV10 single point, 4 runs (20 atoms, spin-polarised, light settings): from 7 s (100 k-points) to 11 s (5×5×5 k-mesh) on 16 vCPUs (AMD EPYC), summing to 37 s.", "r²SCAN+rVV10 relaxation, 2 runs (10 atoms): 12 s (490 k-points, 5 steps) and 15 s (200 k-points, 10 steps) on 16 vCPUs (AMD EPYC).", "r²SCAN+rVV10 single point with band energies (10 atoms, 250 k-points, bands at 138 k-points): 10 s on 16 vCPUs (AMD EPYC).", "Together these used 28 vCPU-minutes."]}}